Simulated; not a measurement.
{"formula": "NiIrSi", "space_group": "Pnma", "property": "Mössbauer parameters", "of": {"nucleus": "193Ir"}, "method": {"name": "r²SCAN", "program": "dft", "known_error": "These runs use's own PAW data, which differ from the ground state's."}, "notes": ["Spin–orbit coupling is left out, which can move the gradients at and beside Ir. In our tests it moved some heavy elements' by next to nothing, and Bi's in Bi₂Se₃ by over half."], "values": {"sites": {"Ir": {"isomer_shift_mm_per_s": -0.13, "quadrupole_splitting_mm_per_s": 1.52, "Vzz_1e21_V_per_m2": 9.82, "asymmetry": 0.15, "Vzz_axis": "along a (towards a neighbouring Si)"}}}, "structure": {"cell": {"a": 5.099, "b": 3.858, "c": 7.426}, "sites": [["Ni", "4c", 0.0317, 0.25, 0.2094], ["Ir", "4c", 0.1814, 0.25, 0.5651], ["Si", "4c", 0.2011, 0.25, 0.8898]], "relaxed_in": "r²SCAN", "starting_structure": "a calculated one from the Alexandria database"}, "ground_state": {"method": "r²SCAN", "program": "dft", "energy_above_hull_meV_per_atom": 44, "magnetic_order": "none"}, "notes_on_the_results": {"notes": ["The parameters are for atoms at rest. Velocities are for the γ ray of 73 keV. The splitting has the sign of eQVzz, for the ground level's tabulated quadrupole moment Q of +751 mb (Stone, IAEA, INDC(NDS)-0833, 2021).", "By Löwdin's projections in the DFT code, Ir's d orbitals hold 8.16 electrons, and dxy + dx²−y² − (dxz + dyz)/2 − dz² is +0.03, with z along the axis of Vzz. These counts move charge from anions to cations, so they compare only between sites with like neighbours, and to about 0.03 electron. A positive imbalance makes Vzz more positive, but uneven p orbitals, which aren't counted, often outweigh it.", "The isomer shift is against Ir metal, from the density at the nucleus by a straight line that is fitted to the measured shifts of 7 sites. So few sites make the known error itself unsure, and five of them are complex ions, which we calculated in salts of our own choice.", "The remaining notes are on the crystal's structure and ground state.", "The crystal lies 44 meV per atom above another structure of this formula, one from OQMD in space group F-43m."]}, "run_times": {"this_property": ["r²SCAN single point with electric field gradients (12 atoms, 1,296 k-points): 64 s on 4 vCPUs (Intel Xeon).", "r²SCAN single point with electric field gradients on a coarser k-mesh as a check (12 atoms, 600 k-points): 37 s on 4 vCPUs (Intel Xeon).", "r²SCAN single point (12 atoms, 600 k-points): 38 s on 4 vCPUs (AMD EPYC).", "Together these used 9.3 vCPU-minutes."]}}